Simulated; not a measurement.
{"material": "amorphous Ge₃₀Te₄₃Se₂₇", "family": "infrared chalcogenide glasses", "design": {"base": "Te", "second": "Ge", "second_percent": 30, "third": "Se", "third_percent": 27, "fourth": null, "fourth_percent": 0}, "nominal_atomic_percent": {"Ge": 30.0, "Se": 27.0, "Te": 43.0}, "method": "One cell of this glass, which learned potentials quenched from the melt and DFT then relaxed. One cell's values scatter about the glass's. The melts were cooled under a load, which was chosen to bring six trial glasses near their measured densities. So fast a quench leaves more disorder than a real glass has, and the composition may really crystallise or unmix. VASP then calculated the cells in r²SCAN+rVV10 at one k-point, without spin. A cell counts as relaxed if no force is over 0.15 eV/Å. A learned potential proposes how the ions follow a strain or a field, and directions in which it slides are pinned. That can leave one cell's modulus a fifth too high. The moduli are Voigt's averages, an upper bound. Neighbours are counted within 0.4 Å of the sum of their covalent radii but not across four-membered rings, and their means are over the atoms. The mean bond length averages each kind of bond's median. The formation energy is from the elements' crystals and molecules, whose runs had their own cutoff and k-meshes, with no correction. The electrons' responses are plain r²SCAN's. The spectrum is of independent electrons on a finer mesh, with the empty bands raised by HSE06's shift. Tauc's line is fitted where α is 100,000 to 400,000 per cm. The index is at 1550 nm, from that spectrum alone. The index leaves out the defects' absorption, below the Tauc gap or under 0.25 eV in r²SCAN. A nearly gapless cell's index can be a fifth from the others'.", "check_against_measurements": {"summary": "Against measurements on chalcogenide films and glasses, this method's mean error, and its root-mean-square error in a change, were: density 3% low and 4% (32 cases, and 1 with no value); Young's modulus 14% low and 20% (32 cases); index 7% high and 11% (18 cases); dielectric constant κ 4% high and 24% (8 cases, and 2 with no value); Tauc gap 22% low and 29% (27 cases). Over amorphous materials of all sorts, they were 1% high and 2% for 50 bond lengths, and 1% high and 13% for 53 coordination numbers. Between like materials the Tauc gap did no better than predicting no change. There were too few cases to judge dielectric constant κ. No formation energy or thermal conductivity was compared.", "properties": {"density": {"bar": "met", "least_change_taken_as_resolved": "10%"}, "Young's modulus": {"bar": "missed, with an error in a change of 20%, against a bar of 13% and 44% for predicting no change", "least_change_taken_as_resolved": "22%"}, "refractive index": {"bar": "missed, with an error in a change of 11%, against a bar of 3.5% and 22% for predicting no change", "least_change_taken_as_resolved": "13%"}, "mean bond length": {"bar": "missed, with an error in a change of 2.7% among films, against a bar of 2% and 22% for predicting no change", "least_change_taken_as_resolved": "4%"}, "mean coordination number": {"bar": "missed, with an error in a change of 13% (15% among films), against a bar of 10% and 69% for predicting no change", "least_change_taken_as_resolved": "17%"}}, "failed": {"Tauc gap, between like materials": "an error in a change of 29%, against a bar of 9% and 24% for predicting no change"}}, "atoms_in_the_cell": {"Ge": 30, "Se": 27, "Te": 43}, "density_g_per_cm3": 4.959, "youngs_modulus_gpa": 16.365, "mean_coordination": 2.72, "mean_bond_length_angstrom": 2.588, "formation_energy_ev_per_atom": -0.037, "bulk_modulus_gpa": 13.299, "shear_modulus_gpa": 6.319, "failures": [], "structure_from_the_learned_potential": {"cubic_cell_side_angstrom": 14.767, "positions_angstrom": {"Ge": [[7.422, 4.922, 12.754], [11.873, 10.023, 8.447], [2.738, 10.782, 9.057], [6.785, 1.025, 3.378], [2.814, 10.796, 5.475], [10.751, 4.775, 13.301], [13.547, 6.75, 8.98], [0.947, 6.938, 12.361], [3.302, 1.974, 1.655], [13.736, 3.42, 14.114], [1.239, 2.7, 7.329], [10.803, 14.578, 8.434], [11.03, 8.65, 4.316], [1.525, 3.475, 4.415], [11.907, 12.707, 5.531], [6.121, 11.09, 11.078], [7.701, 0.018, 10.695], [2.411, 10.466, 13.126], [9.371, 1.817, 10.894], [10.633, 2.973, 1.787], [8.946, 14.632, 5.297], [0.815, 2.923, 10.301], [6.613, 3.227, 9.194], [1.382, 8.033, 0.993], [2.465, 0.63, 13.174], [3.918, 10.626, 1.939], [9.921, 7.107, 7.513], [7.025, 5.393, 6.094], [6.333, 8.638, 6.867], [14.245, 10.012, 11.2]], "Se": [[1.778, 12.071, 7.121], [12.693, 13.301, 7.74], [13.969, 2.915, 8.539], [5.885, 7.084, 4.948], [0.676, 10.041, 14.647], [1.963, 4.749, 6.372], [8.965, 3.586, 9.392], [5.541, 3.81, 7.125], [12.568, 4.15, 11.995], [2.618, 1.93, 9.092], [2.777, 8.444, 11.909], [9.451, 8.992, 6.209], [0.979, 1.31, 1.687], [3.408, 14.006, 11.551], [9.525, 12.357, 5.718], [11.554, 1.082, 10.323], [9.029, 0.212, 2.957], [3.529, 3.788, 3.179], [10.301, 1.304, 6.622], [1.163, 5.992, 14.513], [11.178, 7.747, 9.449], [1.143, 1.342, 5.404], [11.582, 5.143, 0.713], [6.695, 0.416, 5.698], [7.751, 6.377, 8.18], [5.985, 0.941, 9.337], [13.551, 7.844, 12.11]], "Te": [[1.92, 11.691, 3.215], [0.076, 1.402, 12.285], [3.818, 2.715, 13.968], [1.309, 12.231, 11.53], [6.834, 3.521, 2.625], [8.007, 9.649, 9.828], [14.346, 4.253, 2.871], [11.161, 5.028, 6.538], [3.821, 8.228, 8.089], [12.631, 8.691, 1.089], [5.699, 8.429, 10.672], [12.722, 11.574, 2.125], [8.81, 4.349, 4.393], [6.133, 5.926, 0.055], [4.992, 12.225, 8.879], [8.962, 2.739, 13.437], [11.899, 11.244, 10.991], [8.493, 11.727, 13.279], [12.326, 2.849, 4.018], [13.319, 6.662, 6.212], [9.405, 8.371, 0.985], [6.825, 8.591, 14.581], [12.547, 14.208, 3.519], [1.661, 13.951, 0.446], [3.763, 8.042, 1.901], [8.793, 13.029, 9.09], [12.268, 1.34, 0.351], [4.781, 14.622, 2.192], [5.457, 11.278, 5.804], [10.682, 9.771, 13.234], [5.456, 4.559, 11.123], [10.215, 13.883, 14.019], [9.461, 10.432, 2.846], [9.289, 6.63, 12.208], [1.821, 5.34, 10.489], [14.558, 9.297, 8.659], [14.487, 7.927, 2.963], [6.924, 14.289, 13.093], [2.279, 8.279, 5.679], [6.196, 11.176, 3.031], [12.672, 12.61, 14.258], [13.013, 10.4, 5.136], [4.416, 11.599, 14.31]]}}, "structure_relaxed_by_dft": {"cubic_cell_side_angstrom": 14.859, "positions_angstrom": {"Ge": [[7.431, 4.918, 12.829], [12.198, 9.612, 8.356], [2.83, 10.746, 9.157], [6.808, 1.282, 3.482], [2.969, 10.826, 5.506], [10.814, 4.598, 13.13], [13.73, 6.633, 9.891], [1.021, 6.921, 12.652], [3.274, 2.113, 1.583], [13.815, 3.341, 14.039], [1.142, 2.805, 7.232], [10.818, 14.656, 8.368], [11.326, 8.466, 4.798], [1.329, 3.568, 4.239], [11.936, 12.772, 5.566], [6.269, 11.373, 11.076], [7.626, 0.09, 10.558], [2.243, 10.526, 13.34], [9.333, 1.825, 10.74], [10.728, 2.665, 1.432], [8.975, 14.75, 5.285], [0.857, 2.951, 10.3], [6.553, 3.345, 9.122], [1.597, 8.044, 1.182], [2.432, 0.539, 13.215], [4.19, 10.708, 1.91], [9.949, 7.124, 7.962], [7.139, 5.66, 6.276], [6.528, 8.949, 7.118], [14.178, 10.071, 11.321]], "Se": [[1.747, 11.878, 7.189], [12.747, 13.398, 7.732], [14.042, 2.966, 8.589], [6.217, 7.484, 5.113], [0.585, 9.91, 0.046], [1.68, 4.874, 6.212], [8.933, 3.568, 9.211], [5.504, 4.072, 7.098], [12.65, 3.951, 11.841], [2.651, 2.126, 8.947], [2.728, 8.513, 12.106], [9.776, 9.138, 6.762], [0.97, 1.422, 1.586], [3.245, 13.871, 11.612], [9.541, 12.438, 5.686], [11.529, 1.084, 10.245], [8.977, 0.31, 2.956], [3.362, 4.0, 3.05], [10.498, 1.253, 6.5], [1.25, 5.985, 14.806], [11.279, 7.785, 9.857], [1.008, 1.446, 5.299], [11.63, 4.891, 0.466], [6.761, 0.532, 5.776], [7.711, 6.548, 8.476], [5.802, 1.099, 9.423], [13.618, 7.687, 12.309]], "Te": [[2.161, 11.745, 3.224], [0.09, 1.343, 12.218], [3.813, 2.651, 13.898], [1.036, 12.264, 11.808], [6.971, 3.809, 2.909], [8.189, 9.704, 10.226], [14.215, 4.34, 2.735], [11.229, 5.11, 6.889], [3.94, 8.314, 8.158], [12.641, 8.082, 1.945], [5.833, 8.598, 11.095], [12.648, 11.115, 2.432], [9.019, 4.57, 4.73], [5.941, 6.052, 14.71], [5.089, 12.24, 8.724], [8.952, 2.655, 13.298], [11.933, 11.346, 10.6], [8.346, 12.141, 13.252], [12.129, 2.886, 3.772], [13.171, 6.957, 6.25], [9.744, 8.683, 0.81], [6.807, 8.469, 13.86], [12.537, 14.002, 3.39], [1.682, 14.077, 0.48], [4.057, 8.127, 1.982], [8.686, 13.217, 8.907], [12.599, 1.055, 0.188], [4.836, 0.087, 2.234], [5.597, 11.412, 5.9], [10.882, 10.167, 13.183], [5.516, 4.696, 11.113], [10.222, 14.205, 14.061], [9.711, 10.784, 2.59], [9.376, 6.59, 12.303], [1.757, 5.424, 10.621], [0.045, 8.967, 9.018], [0.276, 7.861, 3.363], [6.781, 14.461, 12.983], [2.511, 8.267, 5.756], [6.457, 11.449, 2.901], [12.287, 12.288, 14.324], [13.19, 10.465, 5.274], [4.337, 11.701, 14.355]]}}, "run_times": ["melt and quench on a learned NEP in LAMMPS, and an anneal on PET-MAD-S 1.6, 6 runs (100 atoms): 646 to 679 s each on 4 vCPUs (Intel Xeon).", "r²SCAN+rVV10 relaxation in VASP, 6 runs (100 atoms): 598 to 6,154 s each on 16 vCPUs (AMD EPYC, Intel Xeon).", "r²SCAN response to a field in VASP, with no result, 2 runs: 130 to 9,387 s each on 16 vCPUs (AMD EPYC).", "r²SCAN+rVV10 elastic constants in VASP, 6 runs (100 atoms): 921 to 2,327 s each on 16 vCPUs (AMD EPYC, Intel Xeon).", "HSE06 levels in VASP, 4 runs (100 atoms): 189 to 289 s each on 16 vCPUs (AMD EPYC, Intel Xeon).", "r²SCAN optical spectrum in VASP, 4 runs (100 atoms): 493 to 733 s each on 16 vCPUs (AMD EPYC, Intel Xeon).", "r²SCAN response to a field in VASP, 2 runs (100 atoms): 1,831 to 3,934 s each on 16 vCPUs (AMD EPYC, Intel Xeon).", "r²SCAN+rVV10 force constants in VASP, 2 runs (100 atoms): 749 to 784 s each on 16 vCPUs (AMD EPYC, Intel Xeon)."]}